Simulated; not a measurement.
{"formula": "Cs3Cu2I5", "space_group": "Pnma", "property": "relaxed structure and ground state", "method": {"name": "revPBE+D3", "program": "dft", "in_general": "The crystal is relaxed with density functional theory in a plane-wave PAW code, using revPBE+D3, with spin. That is revPBE, a GGA functional, with the D3(BJ) correction for dispersion forces. DFT starts from a learned potential's guess (PET-MAD or PET-OMat) where that lies near the starting structure, and from the starting structure too where the guess goes far. A few collinear magnetic orders are tried wherever a moment survives, and the relaxation keeps the starting symmetry unless such an order lowers it. All this is at 0 K, for perfectly ordered crystals, without zero-point energy, spin–orbit coupling or a Hubbard U.", "caveats": ["Spin–orbit coupling, which is left out, may narrow this gap. In our tests on 207 iodides, pooled over methods from PBE and r²SCAN to hybrids and G₀W₀, it took 0.2 eV off the gap in the median, and up to 0.5."]}, "values": {"volume_Å3_per_atom": 42.32, "density_g_per_cm3": 4.55, "formation_energy_eV_per_atom": -0.918, "band_gap_eV": 2.63, "least_direct_gap_eV": 2.63, "magnetic_order": "none"}, "structure": {"cell": {"a": 10.177, "b": 11.686, "c": 14.232}, "sites": [["Cs", "4c", 0.0904, 0.25, 0.0519], ["Cs", "8d", 0.0522, 0.5115, 0.3218], ["Cu", "4c", 0.2116, 0.25, 0.4542], ["Cu", "4c", 0.2452, 0.25, 0.6286], ["I", "4c", 0.1562, 0.25, 0.7941], ["I", "4c", 0.2972, 0.25, 0.284], ["I", "4c", 0.462, 0.25, 0.0109], ["I", "8d", 0.1912, 0.5596, 0.0493]], "relaxed_in": "revPBE+D3", "starting_structure": "a measured one from the Crystallography Open Database", "before_relaxation": {"space_group": "Pnma", "cell": {"a": 10.174, "b": 11.653, "c": 14.362}, "sites": [["Cs", "4c", 0.0948, 0.25, 0.0506], ["Cs", "8d", 0.0524, 0.5103, 0.3217], ["Cu", "4c", 0.2125, 0.25, 0.4527], ["Cu", "4c", 0.2409, 0.25, 0.6299], ["I", "4c", 0.1574, 0.25, 0.7931], ["I", "4c", 0.3012, 0.25, 0.2837], ["I", "4c", 0.4682, 0.25, 0.0108], ["I", "8d", 0.1918, 0.5609, 0.0516]]}}, "measured": ["Measured at an unlisted temperature: a = 10.174 Å, b = 11.653 Å and c = 14.362 Å (Jiang et al., RSC Advances, 2023; COD 7246300). The relaxed volume is 0.6% smaller. In the measured cell, the relaxed fractional coordinates put every atom within 0.07 Å of its measured place."], "notes_on_the_results": {"notes": ["Relaxed Cs₃Cu₂I₅: space group Pnma, 40 atoms in the primitive cell, 42.32 Å³ per atom, 4.55 g/cm³", "Neighbours: Cs1 has 8 I at 3.73 to 3.92 Å and 1 Cu at 3.86 Å [CsI₈ triangular dodecahedron]. Cs2 has 9 I at 3.87 to 4.28 Å and 2 Cu at 3.94 and 4.17 Å. Cu1 has 1 Cu at 2.51 Å and 4 I (1 at 2.57, 1 at 2.59 and 2 at 2.79 Å) [CuI₄ tetrahedron, angles 105 to 121°]. Cu2 has 1 Cu at 2.51 Å and 4 I (1 at 2.52, 2 at 2.58 and 1 at 3.50 Å) [CuI₄, with angles of 88, 104, 119 and 120°]. I1 has 1 Cu at 2.52 Å and 5 Cs (1 at 3.73, 2 at 3.87 and 2 at 4.09 Å). I2 has 1 Cu at 2.57 Å and 6 Cs at 3.79 to 4.28 Å. I3 has 2 Cu at 2.59 and 3.50 Å and 5 Cs (1 at 3.83, 2 at 3.88 and 2 at 3.98 Å). I4 has 2 Cu at 2.58 and 2.79 Å (56° apart) and 5 Cs at 3.76 to 4.24 Å.", "Formation energy: −0.918 eV per atom, from bcc Cs (space group Im-3m), fcc Cu (space group Fm-3m) and solid I₂ (space group Cmce).", "Magnetism: no moments survive from a start with parallel spins.", "Band gap (revPBE+D3): 2.63 eV, direct, at Γ. Spin–orbit coupling, which is left out, may narrow this gap. In our tests on 207 iodides, pooled over methods from PBE and r²SCAN to hybrids and G₀W₀, it took 0.2 eV off the gap in the median, and up to 0.5."]}, "run_times": {"this_calculation": ["The learned potential PET-MAD, first guess at the structure, which DFT may not use (40 atoms): 18 s on 4 vCPUs (AMD EPYC).", "revPBE+D3 single point (40 atoms, 8 k-points, spin-polarised): 22 s on 16 vCPUs (AMD EPYC).", "revPBE+D3 relaxation, 2 runs (40 atoms): 24 s (24 k-points, 2 steps) and 66 s (8 k-points, 7 steps) on 16 vCPUs.", "revPBE+D3 single point with band energies, 2 runs (40 atoms, 8 k-points): 29 s (bands at 5 k-points) and 82 s (bands at 42 k-points) on 16 vCPUs (Intel Xeon).", "s-dftd3, D3 dispersion energies at several volumes (40 atoms): 1 s on 4 vCPUs (AMD EPYC).", "Together these used 61 vCPU-minutes."]}}